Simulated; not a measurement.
{"material": "amorphous Ta₇₆Ba₁₅Ge₉ oxide", "nominal_atomic_percent": {"Ba": 4.64, "Ge": 2.79, "O": 69.04, "Ta": 23.53}, "how_its_cells_were_made": "The learned potential PET-MAD-S 1.6 cooled 6 melts of about 102 atoms (starting temperature 4200 to 4500 K) at 93 to 98 K/ps, with its pressure corrected to DFT's, to 45% of their starting temperature, and then to 300 K in a few ps. VASP, in r²SCAN+rVV10 without spin, then relaxed each glass's atoms and volume at 0 K. Springs kept the hot anions from pairing. So fast a quench leaves more disorder than a real glass has, and the composition may really crystallise or unmix.", "cells": 6, "density": {"method": "The volume that VASP's r²SCAN+rVV10 gave after the learned potential's quench.", "known_error": "It was 4% from the measured density (root mean square) in 45 oxide glasses and dense films.", "g_per_cm3": 7.04}, "thermal_conductivity": {"method": "Calculated by the harmonic theory of Allen and Feldman, in r²SCAN+rVV10 without spin, by our plane-wave PAW DFT code. That relaxed each cell's atoms again at its volume, to 0.003 eV/Å, and found its force constants by perturbation theory, at 500 eV and Γ. They were interpolated to 4×4×4 wavevectors, with the long-ranged forces of the Born charges. A mode's diffusivity sums its couplings to the others by the heat flux, and we gave that sum's delta function a Gaussian's standard deviation of 0.98 to 1.1 meV, which is four spacings of the lower half of the modes. The modes have Bose–Einstein statistics, and the structure is frozen at every temperature. Anharmonicity, the long free paths of sound waves, any electrons' heat and a film's interfaces are left out.", "known_error": "It usually reads low, and it failed its check on films. For about 55 bulk oxide glasses at room temperature, it gave a median 0.8 of the measured value, and 0.65 to 1.1 for eight in ten. About a quarter of those were measured as diffusivities, which we multiplied by our own heat capacities. For 19 oxide and nitride films the median was 0.8 too, but that range was 0.5 to 1.6, and it predicted the changes between one laboratory's films no better than assuming none. In–Zn and In–Ga–Zn oxides read 0.45 to 0.75, and no oxide of Hf or Zr could be checked. Other temperatures are nearly unchecked, and the cold values can be much lower still, as Si₃N₄'s was at 100 K.", "numerical_tests": "In tests on three to fourteen oxide cells each, other k-points, a higher cutoff or HSE06 moved the value at 300 K by under 2%. Twice the atoms moved Al₂O₃'s by 2%, and SiO₂'s by −1 ± 8%. VASP's force constants, with our own sum, agreed within 3% in two cells.", "cautions": ["Some of these results are doubtful; see the notes after them."], "at_300_k_w_per_m_k": 0.6, "its_standard_error_over_the_cells": 0.02, "by_cell_at_300_k_w_per_m_k": {"1": 0.556, "2": 0.631, "3": 0.607, "4": 0.64, "5": 0.53, "6": 0.638}, "thermal_diffusivity_at_300_k_mm2_per_s": 0.284, "by_temperature_w_per_m_k": {"100 K": 0.332, "150 K": 0.433, "200 K": 0.506, "250 K": 0.56, "300 K": 0.6, "400 K": 0.654, "500 K": 0.685, "600 K": 0.704}, "notes_on_the_results": {"cautions": ["In cell 4, some interpolated modes away from Γ are imaginary, and are left out."]}}, "minimum_thermal_conductivity": {"method": "Cahill and Pohl's formula, for comparison, with the speeds of sound from Voigt's averages of VASP's r²SCAN+rVV10 elastic constants. For those a learned potential proposed how the ions follow a strain.", "known_error": "For about 75 oxides and nitrides, the value at 300 K was a median 1.0 times the measured one, and 0.7 to 1.6 for eight in ten. Such cells' Young's moduli average about a fifth under the measured ones, so the speeds are probably a tenth low.", "longitudinal_and_transverse_speeds_km_per_s": [3.77, 2.09], "at_300_k_w_per_m_k": 0.7, "at_high_temperature_w_per_m_k": 0.74}, "thermodynamics": {"method": "Our harmonic sums over the same r²SCAN+rVV10 modes of our DFT code, at constant volume.", "known_error": "They weren't checked against measurements. They leave out anharmonicity, expansion, the glass transition and the configurational entropy.", "heat_capacity_j_per_g_k": {"100 K": 0.137, "150 K": 0.195, "200 K": 0.24, "250 K": 0.274, "300 K": 0.3, "400 K": 0.334, "500 K": 0.355, "600 K": 0.367}, "vibrational_entropy_at_300_k_j_per_k_and_mole_of_atoms": 21.5, "zero_point_energy_mev_per_atom": 69.8}, "vibrations": {"method": "Our sums over the same harmonic r²SCAN+rVV10 modes and Allen–Feldman diffusivities of our DFT code, with the cells pooled. A participation ratio is 1 where all atoms share a mode's energy equally.", "known_error": "They weren't checked against measurements. In four cells of various glasses, VASP's wavenumbers agreed within about 5 cm⁻¹ (root mean square). So small a cell describes the lowest band poorly, and overstates a localised mode's participation ratio.", "columns": ["per cent of the modes", "their mean diffusivity in mm²/s", "per cent of the conductivity at 300 K", "their mean participation ratio at Γ", "per cent of the infrared intensity at Γ, by the Born charges of every cell"], "by_wavenumber_per_cm": {"0 to 100": [13.5, 0.454, 28.6, 0.22, 1.1], "100 to 200": [18.1, 0.294, 24.1, 0.34, 4.5], "200 to 300": [15.5, 0.26, 16.9, 0.37, 12.7], "300 to 400": [12.8, 0.239, 11.6, 0.33, 12.8], "400 to 500": [11.2, 0.182, 6.7, 0.24, 12.0], "500 to 600": [7.5, 0.177, 3.7, 0.15, 17.4], "600 to 700": [7.6, 0.225, 3.8, 0.18, 20.8], "700 to 800": [5.0, 0.267, 2.4, 0.19, 11.5], "800 to 900": [4.7, 0.261, 1.7, 0.18, 5.0], "900 to 1000": [4.0, 0.133, 0.6, 0.13, 2.1], "1000 to 1100": [0.2, 0.013, 0.0, 0.04, 0.1]}}, "dielectric_response": {"method": "Perturbation theory in r²SCAN+rVV10 by our DFT code, on a shifted 2×2×2 mesh, with the ions' part from the harmonic modes at Γ. One soft mode can dominate that part in a cell, so these are medians over every cell.", "known_error": "These weren't themselves checked against measurements. In 356 oxide cells both constants were a median 2% above those of a method in VASP, whose static constant erred by about 25% against measured oxides. That one was 1.6 to 1.8 times too high for five of nine films with much La or Zr, and only 0.4 to 0.6 of the four highest measured constants, those of Nb₂O₅, SrTa₂O₆, LaLuO₃ and a bismuth borate.", "electronic_dielectric_constant": 4.01, "static_dielectric_constant": 18.4, "mean_born_charges_e": {"Ba": 2.91, "Ge": 4.01, "O": -2.35, "Ta": 5.85}}, "run_times": ["r²SCAN+rVV10 relaxation, perturbation theory with a field and Allen–Feldman sums in our DFT code, 6 runs (100 to 103 atoms): 513 to 790 s each on 16 vCPUs (AMD EPYC)."]}